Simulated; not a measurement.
{"formula": "K9Y3Si12O32F2", "space_group": "P-1", "property": "orbital make-up of the electronic states", "method": {"name": "r²SCAN, with Löwdin's projections of the states", "program": "our DFT code", "known_error": "In our tests on 61 crystals, our DFT code and VASP agreed within 0.05 eV on a centre and 1 point on a share nine times in ten, but another choice of orbitals often changes a share by 10 to 60% of itself, and typically moves a centre by 0.1 eV, or by 0.3 for an early metal's d and 0.7 for a metal's p."}, "notes": ["Our DFT code projects the states on free atoms' orbitals, made orthogonal by Löwdin's method, and our own script averages over energy, so counts and shares are approximate.", "A shell's centre is the mean energy of the middle 80% of its filled states, over all its element's atoms, and its marks are the means around their 10% and 90% points. Its count includes its share of the bonds, so a formally empty shell has one too.", "What a shell has below the lowest energy that is counted, as in the 2s bands of N, O and F, is left out, so its count can be short.", "Energies are from the valence-band top, and states are counted down to −12 eV, or −17 for K 3p. A shell may have gaps between its marks, so its centre is a mean and needn't be a level. Weight in a distant band can pull a mark far out, and the centre too.", "The shares of the highest filled and the lowest empty state are means over any states that are degenerate with them. Those within 0.3 eV can differ, since a flatter band nearby can outweigh that state.", "The d shell of Y is wide enough to take in part of the neighbours' states, so its weight in the filled states can be too high.", "The remaining notes are on the crystal's structure and ground state.", "The gap in r²SCAN is typically 20 to 30% too narrow, by our tests."], "caution": "Some of these results are doubtful; see the notes after them.", "values": {"filled_shells": {"K 3p": {"electrons_per_atom": 6.0, "centre_eV": -11.12, "lower_mark_eV": -11.4, "upper_mark_eV": -10.9}, "Y 4d": {"electrons_per_atom": 1.1, "centre_eV": -2.26, "lower_mark_eV": -4.2, "upper_mark_eV": -0.7}, "Si 3p": {"electrons_per_atom": 0.9, "centre_eV": -4.3, "lower_mark_eV": -7.1, "upper_mark_eV": -1.5}, "O 2p": {"electrons_per_atom": 5.2, "centre_eV": -2.33, "lower_mark_eV": -6.0, "upper_mark_eV": -0.4}, "F 2p": {"electrons_per_atom": 5.9, "centre_eV": -0.73, "lower_mark_eV": -0.9, "upper_mark_eV": -0.6}}, "shares_within_0.3_eV_of_the_valence_band_top_percent": {"O 2p": 95, "Si 3p": 1, "Y 4d": 1, "the rest": 2}, "shares_within_0.3_eV_of_the_conduction_band_bottom_percent": {"O 2p": 2, "Y 4d": 2, "Si 3p": 1, "the rest": 95}, "shares_of_the_highest_filled_state_percent": {"O 2p": 96, "Si 3p": 1, "the rest": 3}, "shares_of_the_lowest_empty_state_percent": {"Y 4d": 1, "Si 3p": 1, "O 2p": 1, "the rest": 97}}, "structure": {"cell": {"a": 6.841, "b": 11.37, "c": 11.392, "alpha": 87.68, "beta": 89.88, "gamma": 80.53}, "sites": [["K", "1a", 0, 0, 0], ["K", "2i", 0.2283, 0.3866, 0.9819], ["K", "2i", 0.3275, 0.1956, 0.2232], ["K", "2i", 0.3368, 0.1541, 0.7861], ["K", "2i", 0.4802, 0.6699, 0.4879], ["Y", "1f", 0.5, 0, 0.5], ["Y", "2i", 0.0123, 0.5118, 0.6623], ["Si", "2i", 0.0574, 0.2322, 0.5107], ["Si", "2i", 0.1555, 0.9099, 0.3027], ["Si", "2i", 0.164, 0.8639, 0.6902], ["Si", "2i", 0.1894, 0.6952, 0.1614], ["Si", "2i", 0.2153, 0.665, 0.8807], ["Si", "2i", 0.4848, 0.4864, 0.2594], ["O", "2i", 0.0009, 0.6491, 0.2166], ["O", "2i", 0.0078, 0.7923, 0.6259], ["O", "2i", 0.0323, 0.3757, 0.5152], ["O", "2i", 0.0402, 0.6026, 0.8359], ["O", "2i", 0.0457, 0.9945, 0.7273], ["O", "2i", 0.1124, 0.8146, 0.4055], ["O", "2i", 0.192, 0.8372, 0.1805], ["O", "2i", 0.2012, 0.6807, 0.0208], ["O", "2i", 0.2215, 0.7965, 0.8187], ["O", "2i", 0.2734, 0.162, 0.5415], ["O", "2i", 0.31, 0.4253, 0.3144], ["O", "2i", 0.336, 0.5121, 0.6513], ["O", "2i", 0.3418, 0.9692, 0.3328], ["O", "2i", 0.3565, 0.8743, 0.6165], ["O", "2i", 0.4027, 0.6269, 0.2156], ["O", "2i", 0.4347, 0.5829, 0.8617], ["F", "2i", 0.2465, 0.1597, 0.0047]], "relaxed_in": "r²SCAN", "starting_structure": "a measured one from the Crystallography Open Database"}, "ground_state": {"method": "r²SCAN", "program": "our DFT code", "energy_above_hull_meV_per_atom": 0, "magnetic_order": "none"}, "notes_on_the_results": {"notes": ["The highest energy at which K 3p holds most of the states is −10.77 eV, and the next band begins 1.80 eV above that.", "The rest of the states lies in shells that aren't named, such as most elements' outer s, or in no orbital, as between the atoms. At the conduction-band bottom it is so large that the named shells are a poor description. Most metals' empty p shells aren't projected on, so their neighbours' counts and shares take in part of that weight."]}, "run_times": {"this_property": ["Our DFT code, r²SCAN single point with density of states (58 atoms, 36 k-points, 225-point k-mesh for the density of states): 5.2 min on 16 vCPUs (AMD EPYC)."]}}